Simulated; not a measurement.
{"formula": "BaAl3Si", "space_group": "I4mm", "property": "electric field gradients and quadrupole couplings", "method": {"name": "r²SCAN", "program": "dft", "known_error": "In our tests on 74 crystals, 83 quadrupole couplings of various elements lay typically 10% from the measured ones, and within 25% four times in five, though small ones can be far off."}, "notes": ["The gradients are for atoms at rest. Vzz is the tensor's principal value of largest size. A coupling is the size of eQVzz/h, for the isotope's tabulated quadrupole moment Q (Stone, IAEA, INDC(NDS)-0833, 2021). A site's number counts its element's sites in the structure's order."], "caution": "Some of these results are doubtful; see the notes after them.", "values": {"sites": {"Ba": {"Vzz_1e21_V_per_m2": 3.24, "asymmetry": 0.0, "isotope": "137Ba", "quadrupole_coupling_size_MHz": 18.5, "highest_NQR_line_MHz": 9.25}, "Al1": {"Vzz_1e21_V_per_m2": 1.08, "asymmetry": 0.0, "Vzz_axis": "along c (towards a neighbouring Si)", "isotope": "27Al", "quadrupole_coupling_size_MHz": 3.83, "highest_NQR_line_MHz": 1.15}, "Al2": {"Vzz_1e21_V_per_m2": -1.51, "asymmetry": 0.95, "Vzz_axis": "along c", "isotope": "27Al", "quadrupole_coupling_size_MHz": 5.37, "highest_NQR_line_MHz": 1.43}, "Si": {"Vzz_1e21_V_per_m2": 0.48, "asymmetry": 0.0}}}, "structure": {"cell": {"a": 4.579, "c": 10.721}, "sites": [["Ba", "2a", 0, 0, 0], ["Al", "2a", 0, 0, 0.3755], ["Al", "4b", 0, 0.5, 0.2451], ["Si", "2a", 0, 0, 0.621]], "relaxed_in": "r²SCAN", "starting_structure": "a calculated one from the Alexandria database"}, "ground_state": {"method": "r²SCAN", "program": "dft", "energy_above_hull_meV_per_atom": 48, "magnetic_order": "none"}, "notes_on_the_results": {"notes": ["By Löwdin's projections, Al1's p orbital along the axis of Vzz holds 0.70 electrons, and the two across it 0.79 each on average; Al2's p orbital along the axis of Vzz holds 0.73 electrons, and the two across it 0.62 each on average. These counts move charge from anions to cations, so they compare only between sites with like neighbours, and to about 0.03 electron. In our tests an imbalance of under 0.2 electron followed the gradient poorly.", "At Ba and Si, a coarser mesh of k-points may change the gradient by up to a quarter, or by 0.04 × 10²¹ V/m² where it is small.", "Where the asymmetry is near 1, Vzz's sign and axis say little."]}, "run_times": {"this_property": ["r²SCAN single point with electric field gradients (5 atoms, 3,888 k-points): 9 s on 16 vCPUs (Intel Xeon).", "r²SCAN single point with electric field gradients (5 atoms, 1,600 k-points): 31 s on 4 vCPUs (Intel Xeon).", "r²SCAN single point (5 atoms, 864 k-points): 26 s on 4 vCPUs (Intel Xeon).", "Together these used 6.2 vCPU-minutes."]}}